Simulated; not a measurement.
{"formula": "BaH2SiP4O14", "space_group": "P-1", "property": "elastic stiffness", "method": {"name": "r²SCAN, from the stresses under strains of about 1% with the atoms relaxed, at 0 K", "program": "dft", "known_error": "In our tests of r²SCAN on semiconductors and insulators without moments, the bulk modulus was typically 6% from the measured one (167 crystals), and the shear modulus 4%, mostly too high (57)."}, "notes": ["The constants are the independent ones, in Voigt's notation, with x along a and y in the plane of a and b.", "The first three moduli are a polycrystal's, as Hill's means of Reuss's and Voigt's bounds, and they give the sound speeds and the Debye temperature. The hydrostatic bulk modulus is a single crystal's, in the limit of zero pressure. The minimum conductivity is Cahill's estimate of what vibrations alone would carry in the same solid fully disordered, at high temperature, and isn't the crystal's.", "An elastically stable crystal can still have unstable vibrations.", "The remaining notes are on the crystal's structure and ground state.", "The gap in r²SCAN is typically 20 to 30% too narrow, by our tests."], "structure": {"cell": {"a": 4.614, "b": 6.613, "c": 9.024, "alpha": 75.14, "beta": 85.55, "gamma": 75.82}, "sites": [["Ba", "1a", 0, 0, 0], ["H", "2i", 0.4582, 0.4583, 0.1693], ["Si", "1b", 0, 0, 0.5], ["P", "2i", 0.0954, 0.5614, 0.7376], ["P", "2i", 0.4138, 0.1687, 0.6651], ["O", "2i", 0.0736, 0.2285, 0.3642], ["O", "2i", 0.1137, 0.5613, 0.1658], ["O", "2i", 0.1491, 0.0743, 0.6483], ["O", "2i", 0.2884, 0.4258, 0.6267], ["O", "2i", 0.3206, 0.6118, 0.8349], ["O", "2i", 0.3542, 0.8524, 0.4616], ["O", "2i", 0.4871, 0.9093, 0.172]], "relaxed_in": "r²SCAN", "starting_structure": "a measured one from the Crystallography Open Database"}, "values": {"bulk_modulus_GPa": 57.9, "shear_modulus_GPa": 37.0, "young_modulus_GPa": 91.5, "poisson_ratio": 0.24, "elastically_stable": true, "elastic_constants_GPa": {"C11": 149, "C12": 22.3, "C13": 26.6, "C22": 170, "C23": 43.4, "C33": 80.6, "C44": 20.4, "C55": 45.3, "C66": 41.4, "C14": -8.6, "C15": 16.1, "C16": 0.8, "C24": -16.2, "C25": 3.1, "C26": -7.9, "C34": -13.2, "C35": -1.2, "C36": 3.1, "C45": 0.9, "C46": -3.8, "C56": 1.7}, "density_g_per_cm3": 3.32, "hydrostatic_bulk_modulus_GPa": 51.0, "bulk_modulus_bounds_GPa": [51.0, 64.8], "shear_modulus_bounds_GPa": [32.2, 41.9], "universal_anisotropy_index": 1.8, "bulk_over_shear_modulus": 1.57, "young_moduli_along_x_y_z_GPa": [132, 138, 62.4], "linear_compressibilities_along_x_y_z_per_TPa": [5.21, 3.75, 10.6], "longitudinal_sound_speed_km_per_s": 5.69, "transverse_sound_speed_km_per_s": 3.34, "mean_sound_speed_km_per_s": 3.7, "debye_temperature_K": 485, "minimum_lattice_thermal_conductivity_W_per_m_K": 1.3}, "ground_state": {"method": "r²SCAN", "program": "dft", "energy_above_hull_meV_per_atom": 0, "magnetic_order": "none"}, "run_times": {"this_property": ["r²SCAN relaxation in a fixed cell for the elastic constants, 13 runs (22 atoms, 80 k-points): from 18 s (4 steps) to 43 s (8 steps) on 16 vCPUs, summing to 5.3 min."]}}